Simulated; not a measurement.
{"molecule": "PbO2", "what": "The cross section and rate for the ionisation of lead dioxide by electrons, with its polarisability, in the gas", "formula": "O2Pb", "about": "Each species is calculated as one molecule in vacuum, in its lowest form found. Molecules are chosen to fill series, and some have never been made.", "series": ["The ions of MO2, in the gas"], "method": {"structure": "The lowest form found of the neutral, a singlet, from starts that the learned potential OrbMol-v2 proposed. It was relaxed in ωB97X-D3(BJ), in PySCF.", "cross_section": "The binary-encounter-Bethe (BEB) model of Kim and Rudd (Phys. Rev. A 50, 3954), a formula with no fitted constant, on the binding and kinetic energies of Hartree–Fock orbitals from PySCF 2.15.1. Those are in def2-TZVP. The level with the largest share (71%) of the orbital that ωB97X-D3(BJ)'s ion lacks is moved to ωB97M-V's vertical ionisation energy, as is any that lies above that, and the others keep Hartree–Fock's energies, which are often too deep. The rates depend strongly on those levels, so they're rougher than the peak. It's the total over all the ions that a collision gives, but leaves out excitation followed by autoionisation. Orbitals of like energies are listed together. Atoms beyond Ne have that basis uncontracted, and SBKJC core potentials, after Huo and Kim (Chem. Phys. Lett. 319, 576). Ionisation from those cores is left out. Pb's 5d shell would add 13% to PbF2's peak.", "on_G₀W₀'s_levels": "The same sum, on ωB97X-D3(BJ)'s orbitals in that basis, with their binding energies from PySCF's G₀W₀ (density-fitted, by analytic continuation), and with no level moved. Each estimates a band of the photoelectron spectrum, without spin–orbit coupling, though beyond about 20 eV a real band often breaks up into satellites. Levels that DFT puts deeper than 40 eV only keep DFT's energies, and are marked so. A level's make-up is Löwdin's, in the free atoms' orbitals.", "dipole_and_polarisability": "ωB97M-V without its VV10 term, in PySCF, with all electrons in x2c-TZVPPall and diffuse functions. The polarisability is the electronic part alone, from the dipole in small static fields."}, "checks_against_measurements": ["On 13 measured peak cross sections of main-group molecules (etchants, CO2 and halides of Si, Ga, Ge and Sn), BEB on Hartree–Fock's levels is off by a mean of 1.54 Å² (20.6%), and it misses the limits that were set beforehand (20% in values, 50% in their differences, and 85% of those with the right sign). Its mean signed error is -9.8%, and its largest is 3.71 Å². Its differences between related molecules are 38% off, and 10 of the 11 that are clearly not zero have the right sign. On those 13, BEB on G₀W₀'s levels is off by 22.7%, and misses the limits too. On 7 more (alcohols, oxides of nitrogen and C2H2), which are too few to judge, the two are off by 12.5% and 20.6%, or 16.1% and 19.5% with a rough value for SiMe4.", "The rates, and the cross sections away from the peak, aren't checked.", "On 240 measured photoelectron bands up to 20 eV, of 50 small closed-shell molecules with no metal (matched in order), G₀W₀ is off by a mean of 0.24 eV (1.6%) and at most 1.0 eV, which passes the limit of 3% that was set beforehand. On 58 measured first bands of closed shells, many with heavy atoms, G₀W₀ is off by a mean of 0.15 eV (1.3%) and at most 0.5 eV, which passes the limit of 3% that was set beforehand. Radicals' aren't checked.", "On 16 measured polarisabilities (of hydrides, halides, three metallocenes and OsO4), ωB97M-V is off by a mean of 0.31 Å³ (3.6%), which passes the limit of 6% that was set beforehand, as do its trends. It had no case like this one, so this counts as unchecked."], "vertical_ionisation_energy_eV": {"ωB97M-V": 10.67, "PBE0-D3(BJ)": 10.48, "r²SCAN-D4": 10.32, "B2GP-PLYP-D3(BJ)": 11.06, "CCSD(T)": 10.79}, "Hartree–Fock_orbitals_[binding_eV,kinetic_eV,electrons]": [[11.9, 51.2, 2], [12.5, 59.3, 4, "moved to the ionisation energy"], [13.5, 52.4, 4], [17.1, 32.9, 2], [33.3, 74.8, 4], [559.6, 794.7, 4]], "BEB_cross_section_Å²": {"12 eV": 0.205, "15 eV": 1.01, "20 eV": 2.49, "30 eV": 4.51, "50 eV": 6.22, "70 eV": 6.68, "100 eV": 6.63, "200 eV": 5.43, "500 eV": 3.28, "1000 eV": 2.01}, "its_peak": {"eV": 80, "Å²": 6.72}, "BEB_rate_coefficient_for_Maxwellian_electrons_m³_per_s": {"kT = 2 eV": {"value": 1.4e-16, "with_the_methods'_highest_and_lowest_ionisation_energies": [1.2e-16, 1.7e-16]}, "kT = 3 eV": {"value": 1.3e-15, "with_the_methods'_highest_and_lowest_ionisation_energies": [1.2e-15, 1.4e-15]}, "kT = 5 eV": {"value": 8.7e-15, "with_the_methods'_highest_and_lowest_ionisation_energies": [8.2e-15, 9.3e-15]}, "kT = 10 eV": {"value": 4.6e-14, "with_the_methods'_highest_and_lowest_ionisation_energies": [4.4e-14, 4.8e-14]}}, "on_G₀W₀'s_levels": {"G₀W₀_levels_[binding_eV,kinetic_eV,electrons,make-up]": [[10.8, 60.7, 4, "99% O 2p"], [11.8, 50.2, 4, "81% O 2p"], [12.1, 57.2, 2, "90% O 2p"], [16.2, 37.5, 2, "46% Pb 6s, 37% O 2p"], [27.8, 70.3, 2, "81% O 2s"], [27.8, 78.2, 2, "82% O 2s"], [523.2, 793.9, 4, "100% O 1s", "DFT's"]], "BEB_cross_section_Å²": {"12 eV": 0.209, "15 eV": 1.24, "20 eV": 2.86, "30 eV": 4.97, "50 eV": 6.8, "70 eV": 7.26, "100 eV": 7.17, "200 eV": 5.85, "500 eV": 3.52, "1000 eV": 2.15}, "its_peak": {"eV": 78, "Å²": 7.29}, "BEB_rate_coefficient_for_Maxwellian_electrons_m³_per_s": {"kT = 2 eV": 1.7e-16, "kT = 3 eV": 1.5e-15, "kT = 5 eV": 1e-14, "kT = 10 eV": 5.1e-14}, "agreement": "Its first level, at 10.76 eV, is 1% above ωB97M-V's vertical ionisation energy. Its peak is 8% above that on Hartree–Fock's levels, and its rate at kT = 3 eV is 17% above theirs."}, "in_ωB97M-V": {"dipole_moment_D": 0.02, "mean_polarisability_Å³": 6.49}, "atoms_in_ωB97X-D3(BJ)_Å": "Pb 0.000 0.000 0.000; O -1.528 0.495 0.940; O 1.532 -0.496 -0.933", "run_times": ["ωB97X-D3(BJ) relaxations of a neutral species, with its vibrations, and its single points in four functionals and with spin–orbit coupling, and its ions at that structure, its Hartree–Fock orbitals and its dipole in small fields, in PySCF (3 atoms): 248 s on 4 vCPUs (AMD EPYC).", "ωB97X-D3(BJ) single points of a neutral and its cation, with the neutral's Hartree–Fock orbitals and G0W0 levels, in PySCF (3 atoms): 22 s on 4 vCPUs (AMD EPYC)."]}